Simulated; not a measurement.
{"formula": "Sr2MnO4", "space_group": "I4/mmm", "property": "Raman spectrum", "method": {"name": "harmonic modes at Γ, from force constants by displacements in r²SCAN+U, and Raman tensors by perturbation theory in PBEsol, with Placzek's formula for a powder's areas at 532 nm and 300 K, off resonance", "program": "The DFT code, with our own scripts for the modes, their symmetries and their areas", "known_error": "In our tests on 11 magnets with a gap, ten of them with a U, half of 62 measured Raman lines were met within 1.2%, and nine in ten within 3.8%."}, "notes": ["Strongest means of largest area. Widths aren't calculated, and a narrow line may stand taller.", "At third order the DFT code takes a magnet only in a GGA without a U, whose gap is usually far too narrow, and the response may then be several times too large. So the lines' areas, the permittivity and any longitudinal frequency are unsettled, and nothing that rests on them counts as a value.", "Only a few kinds of bond are examined in naming a mode's motion, so it may also stretch others.", "The magnetic order has less symmetry than the atoms, and the modes are averaged over its domains, so any splitting that it causes is left out.", "Scattering by magnons is left out.", "The remaining notes are on the crystal's structure and ground state.", "In our tests on oxides, the gap in r²SCAN with a U missed measured ones by 0.5 eV on average, and was about as often too wide as too narrow.", "r²SCAN+U can choose the wrong magnetic order, or give one to a crystal that really has none."], "caution": "Some of these results are doubtful; see the notes after them.", "structure": {"cell": {"a": 3.789, "c": 12.494}, "sites": [["Sr", "4e", 0, 0, 0.3557], ["Mn", "2a", 0, 0, 0], ["O", "4c", 0, 0.5, 0], ["O", "4e", 0, 0, 0.1554]], "relaxed_in": "r²SCAN+U (U = 1.7 eV on Mn)", "starting_structure": "a measured one from the Crystallography Open Database"}, "values": {"lines_allowed_by_symmetry": 4, "strongest_line_cm-1": null, "strongest_line_percent_of_area": null, "strongest_line_efficiency_1e-9_per_cm_per_sr": null, "total_efficiency_1e-9_per_cm_per_sr": null, "lines": [{"frequency_cm-1": 132, "symmetry": "Eg", "area_percent_of_strongest": null, "kinetic_energy_and_motion": "Sr 100%"}, {"frequency_cm-1": 211, "symmetry": "A1g", "area_percent_of_strongest": null, "kinetic_energy_and_motion": "Sr 100%"}, {"frequency_cm-1": 301, "symmetry": "Eg", "area_percent_of_strongest": null, "kinetic_energy_and_motion": "O 100%"}, {"frequency_cm-1": 531, "symmetry": "A1g", "area_percent_of_strongest": null, "kinetic_energy_and_motion": "O 100%; stretches Mn–O"}], "optical_modes_by_where_symmetry_allows_them": {"Raman": "2A1g + 2Eg", "infrared": "3A2u + 4Eu", "neither Raman nor infrared": "B2u"}, "mean_electronic_permittivity_in_PBEsol": null}, "ground_state": {"method": "r²SCAN+U", "program": "dft", "energy_above_hull_meV_per_atom": 0, "magnetic_order": "antiferromagnetic"}, "notes_on_the_results": {"notes": ["By the unsettled areas, the line of largest area, at 531 cm⁻¹ and of symmetry A1g, has an efficiency of 1038 × 10⁻⁹ per cm and steradian, and 74% of the area of all the lines. Together, they have 1403 × 10⁻⁹ per cm and steradian.", "In the vibration at 531 cm⁻¹, with the largest move of an atom taken as 0.1 Å, the first-order changes of length include 0.00 to +0.10 Å for Mn–O (1.89 to 1.94 Å long, and changing most at 1.94) and −0.10 to +0.01 Å for Sr–O (2.50 to 2.68 Å long, and changing most at 2.50).", "For the three strongest lines by the unsettled areas, the sites with at least 15% of the kinetic energy are: O2 (100%) in the A1g line at 531 cm⁻¹; Sr (100%) in the A1g line at 211 cm⁻¹; O2 (100%) in the Eg line at 301 cm⁻¹. An element's sites are numbered in the structure's order.", "With a least direct gap of only 0.57 eV in PBEsol, the Raman strengths are rough, and in our test a gap of 1.2 eV gave ZnO the wrong strongest line. They grow fast as a gap narrows, so any error in the gap shows in them, and a laser of 2.33 eV that is near the real gap, or above it, gives other strengths, by resonance.", "A separate calculation of its harmonic spectrum, by frozen waves, found no imaginary mode at its own wavevectors."]}, "run_times": {"this_property": ["r²SCAN+U finite-difference Γ-point phonons with their ground state (14 atoms, 128 k-points, spin-polarised): 1.9 min on 16 vCPUs (AMD EPYC).", "PBEsol single point, 3 runs (14 atoms, spin-polarised): from 8 s (75 k-points) to 13 s (200 k-points) on 4 vCPUs (AMD EPYC), summing to 32 s.", "PBEsol DFPT Raman tensors and χ⁽²⁾ with their ground state (14 atoms, 5×5×5 k-mesh, 640-point non-uniform k-mesh for the field's response in a reduced basis, spin-polarised): 57 min on 16 vCPUs (AMD EPYC).", "PBEsol single point with band energies (14 atoms, 200 k-points, bands at 133 k-points, spin-polarised): 16 s on 16 vCPUs (AMD EPYC).", "PBEsol single point with band energies (14 atoms, 200 k-points, bands at 4 k-points, spin-polarised): 13 s on 4 vCPUs (AMD EPYC).", "Together these used 16 vCPU-hours."]}}